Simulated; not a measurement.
{"property": "core-level binding energies and their shifts (XPS)", "surface": "TiN(111), with a full layer of O in the places of the next N, and H on one O in three", "species": "ClF3 (chlorine trifluoride), after a reaction on the surface. It is split into Cl (bonded to the surface's Ti), 2 × F (bonded to the surface's Ti) and HF (with H from the slab, with no bond to the surface). Within the adsorbate 3 Cl–F bonds opened. Within the slab 3 Ti–N and 1 O–H bonds opened.", "structure_from": "r²SCAN+rVV10 in our DFT code relaxed it, after a search with a learned potential. That search was for the whole adsorbate and met this product on the way, so other products may lie lower, and the barrier to it wasn't calculated. In that functional it lies at -10.52 eV from the clean slab and the free adsorbate.", "series": ["Core levels of the products of the adsorption of fluorinating gases on TiN(111), with a full layer of O in the places of the next N, and H on one O in three, changing the gas", "Core levels of the products of the adsorption of the compounds MF3 on TiN(111), with a full layer of O in the places of the next N, and H on one O in three, changing the central atom M", "Core levels of the products of the adsorption of ClF3 on the metals, nitrides and oxides that meet in selective deposition, changing the surface", "Core levels of the products of the adsorption of ClF3 on TiN(111), changing how the surface is ended"], "slab": "The slab was cut from the bulk crystal, with 7 atomic layers, of which 4 are Ti. The lowest 3 are held at the bulk's places. A held layer of O covers its back. Here its cell has 48 Ti, 36 N, 24 O, 4 H, Cl and 3 F in all, on 0.93 nm², which makes 1.08 of the added species per nm². The full, ordered layer is an idealised ending.", "definition": "A binding energy is the energy that takes one electron out of that atom's core shell, with the other electrons relaxed and the nuclei held, as in the main line of an X-ray photoelectron spectrum (XPS). It counts from the Fermi level. For a shift from a gas, the clean face's work function is added. A shift is this line less the other, so that a positive one is a higher binding energy. Its initial-state part is the change in the depth of the shell's Kohn–Sham level without a hole, and its final-state part is the rest, which is negative where the hole is better screened. Satellites, multiplets and vibrations are left out.", "method": "Plane-wave PAW DFT in VASP 6.6.1, in r²SCAN, RPBE and PBEsol, all on that one structure, with a cutoff of 450 eV, real-space projectors, Gaussian smearing of 0.15 eV, a shifted 3×3 mesh, and the Coulomb kernel cut off across the vacuum. The PAW files are Ti_sv, N_GW, O, H, Cl_GW and F. Each energy is the difference of two self-consistent total energies, with and without the hole (ΔSCF). The hole is spherical and has no spin, and the rest of the core is frozen. The runs have no spin. The electron goes to the Fermi level. Our own classical correction, for a charge and its mirror image with the calculated dipole, takes out the repulsion of the hole's periodic images. Charges are Bader's, from critic2, and count the hole's own. They're only a rough guide to a shift, since a hole makes its atom's basin swell, and the border between two atoms of one element moves easily. So a species' gain of Bader electrons overstates what the hole draws from the slab, most of all where its atom is bonded to the surface. A bond here is a distance within about 0.4 Å of the sum of two covalent radii.", "scale": "The calculation gives only differences, so each functional is made to match one measured line of each element, which no shift depends on: Cl 2p3/2 at 207.39 eV in HCl gas (as given by Beach, 1985); F 1s at 694.31 eV in HF gas (as given by Beach, 1985); Ti 2p3/2 at 453.8 eV from the Fermi level in titanium (as given by the X-Ray Data Booklet); O 1s at 539.9 eV in H2O gas (as given by Ozaki et al., 2016); N 1s at 405.52 eV in NH3 gas (as given by Jana and Herbert, 2023).", "known_errors": "Our lab check was on faces of metals, clean and with atoms or small molecules. r²SCAN missed 19 measured shifts of the substrate's own top atoms by 0.07 eV on average, or 20% of their mean size (RPBE by 0.06 eV and PBEsol by 0.06 eV), and by 0.1 at most, and had the right sign in 15 of the 15 of 0.2 eV or more. It missed 34 binding energies by 0.20 eV on average, or 0.05% (RPBE by 0.26 eV and PBEsol by 0.27 eV), and by 0.7 at most. In a change of those from one species or surface to another it missed by 0.29 eV, or 23% of the changes' mean size. That met our own marks. It had no case like this one, with such a species on this sort of substrate, so these values' errors may be larger. The scale of Ti is set in a metallic crystal, and carries over to other materials less well. On such scales r²SCAN's binding energies of gases were off from measurements by -0.1 to +0.1 eV for Sn, -1.2 to -0.3 eV for Ti, -1.1 to -0.3 eV for Cr, +0.3 to +0.4 eV for Fe and +0.2 to +0.9 eV for Co (at most 0.3%), and no other element was tested. A distance between such a line and another element's has that error too, and shifts between like compounds should be surer. On the molecules by which we chose the PAW files, r²SCAN's shifts differed on average from those of all-electron PySCF, whose whole core relaxes, by 0.09 eV for Cl (3%; 7 molecules; 0.03 eV in the final-state part alone), 0.03 eV for F (3%; 8 molecules; 0.01 eV in the final-state part alone), 0.09 eV for Ti (3%; 3 molecules; 0.10 eV in the final-state part alone), 0.03 eV for O (2%; 8 molecules; 0.05 eV in the final-state part alone) and 0.04 eV for N (1%; 8 molecules; 0.02 eV in the final-state part alone). In tests on Al, Cu or Ru, a line moved by 0.02 eV on average and 0.07 at most with the holes twice as far apart, at the same coverage (6 holes, in PBEsol); by 0.01 eV on average and 0.02 at most with a finer k-mesh (6 holes, in PBEsol); by 0.04 eV on average and 0.14 at most with a cutoff of 600 eV and exact projectors (6 holes, in r²SCAN). At the top of a tall species the holes' distance moved one by 0.11 eV. No thicker slab of a metal was tested. No shift of a surface species from a free molecule was checked against measurements, and such a one also has the error of the face's vacuum level. The lines are for this coverage, and include the field of the species in the other cells. In three PBEsol tests outside metals, a quarter of the coverage moved a line by 0.14 to 0.37 eV, or 14 to 27% of the species' change to the vacuum level. A line also depends on its structure: bonds 0.02 Å shorter moved one molecule's Hf 4f by 0.22 eV.", "substrate": {"about": "Its own lines are of a hole in a supercell of 128 atoms of the bulk crystal, at the slab's calculated lattice. The scales' crystals have lattices of their own, so even a pure metal's line can differ a little from the one that sets its scale.", "binding_energy_eV": {"Ti 2p3/2": {"r²SCAN": 454.73, "RPBE": 454.75, "PBEsol": 454.76}, "N 1s": {"r²SCAN": 397.22, "RPBE": 397.22, "PBEsol": 397.43}}, "clean_face's_work_function_eV": {"r²SCAN": 3.48, "RPBE": 3.35, "PBEsol": 3.56}, "work_function_with_the_species_in_r²SCAN_eV": 5.98}, "lines": [{"line": "Cl 2p3/2", "atom": "Cl1", "which_is": "Cl, bonded to Ti of the surface", "atoms_like_it_with_itself": 1, "bond_lengths_ang": {"surface Ti": [2.24]}, "height_over_the_clean_face's_outermost_heavy_atom_ang": 2.5, "binding_energy_eV": {"r²SCAN": 197.81, "RPBE": 197.82, "PBEsol": 197.83}, "shifts": [{"from": "free ClF3's Cl bonded to 3 F", "eV": {"r²SCAN": -11.5, "RPBE": -11.32, "PBEsol": -11.19}, "initial-state_part_in_r²SCAN_eV": -8.39, "final-state_part_in_r²SCAN_eV": -3.11}], "in_r²SCAN": {"bader_charge_without_and_with_the_hole_e": [-0.53, 0.06], "species'_gain_of_bader_electrons_with_the_hole": 0.47, "correction_for_the_hole's_images_already_included_eV": -0.12}}, {"line": "F 1s", "atom": "F2", "which_is": "F, bonded to Ti of the surface", "atoms_like_it_with_itself": 1, "bond_lengths_ang": {"surface Ti": [1.78]}, "height_over_the_clean_face's_outermost_heavy_atom_ang": 2.1, "binding_energy_eV": {"r²SCAN": 683.84, "RPBE": 683.77, "PBEsol": 683.83}, "shifts": [{"from": "free ClF3's F bonded to Cl (the mean of 3 such atoms, at 693.16 eV in r²SCAN, which lie from 692.35 to 694.77)", "eV": {"r²SCAN": -5.84, "RPBE": -5.88, "PBEsol": -5.79}, "initial-state_part_in_r²SCAN_eV": -3.38, "final-state_part_in_r²SCAN_eV": -2.46}], "in_r²SCAN": {"bader_charge_without_and_with_the_hole_e": [-0.61, 0.02], "species'_gain_of_bader_electrons_with_the_hole": 0.43, "correction_for_the_hole's_images_already_included_eV": -0.06}}, {"line": "F 1s", "atom": "F3", "which_is": "F, bonded to Ti of the surface", "atoms_like_it_with_itself": 1, "bond_lengths_ang": {"surface Ti": [1.79]}, "hydrogen_bonds": ["accepted from O, 1.80 Å from the H"], "height_over_the_clean_face's_outermost_heavy_atom_ang": 2.0, "binding_energy_eV": {"r²SCAN": 684.52, "RPBE": 684.43, "PBEsol": 684.51}, "shifts": [{"from": "free ClF3's F bonded to Cl (the mean of 3 such atoms, at 693.16 eV in r²SCAN, which lie from 692.35 to 694.77)", "eV": {"r²SCAN": -5.16, "RPBE": -5.21, "PBEsol": -5.1}, "initial-state_part_in_r²SCAN_eV": -2.81, "final-state_part_in_r²SCAN_eV": -2.35}], "in_r²SCAN": {"bader_charge_without_and_with_the_hole_e": [-0.63, 0.02], "species'_gain_of_bader_electrons_with_the_hole": 0.42, "correction_for_the_hole's_images_already_included_eV": -0.06}}, {"line": "F 1s", "atom": "F4", "which_is": "F in HF (which has no bond to the surface), bonded to H", "atoms_like_it_with_itself": 1, "bond_lengths_ang": {"H": [0.93]}, "hydrogen_bonds": ["donated to O, 1.81 Å from the H"], "height_over_the_clean_face's_outermost_heavy_atom_ang": 2.3, "binding_energy_eV": {"r²SCAN": 685.55, "RPBE": 685.58, "PBEsol": 685.43}, "shifts": [{"from": "free ClF3's F bonded to Cl (the mean of 3 such atoms, at 693.16 eV in r²SCAN, which lie from 692.35 to 694.77)", "eV": {"r²SCAN": -4.13, "RPBE": -4.06, "PBEsol": -4.19}, "initial-state_part_in_r²SCAN_eV": -4.11, "final-state_part_in_r²SCAN_eV": -0.02}], "in_r²SCAN": {"bader_charge_without_and_with_the_hole_e": [-0.83, -0.06], "species'_gain_of_bader_electrons_with_the_hole": 0.3, "correction_for_the_hole's_images_already_included_eV": -0.19}}, {"line": "Ti 2p3/2", "atom": "Ti5", "which_is": "surface Ti bonded to 3 O, and to 2 F and Cl of the species", "atoms_like_it_with_itself": 1, "bond_lengths_ang": {"O": [2.05, 2.06, 2.38], "species F": [1.78, 1.79], "species Cl": [2.24]}, "height_over_the_clean_face's_outermost_heavy_atom_ang": 1.2, "binding_energy_eV": {"r²SCAN": 456.76, "RPBE": 456.57, "PBEsol": 456.53}, "shifts": [{"from": "the substrate's own line", "eV": {"r²SCAN": 2.03, "RPBE": 1.82, "PBEsol": 1.78}, "initial-state_part_in_r²SCAN_eV": 1.77, "final-state_part_in_r²SCAN_eV": 0.26}], "in_r²SCAN": {"bader_charge_without_and_with_the_hole_e": [2.33, 1.98], "correction_for_the_hole's_images_already_included_eV": 0.0}}, {"line": "O 1s", "atom": "O6", "which_is": "surface O bonded to 3 Ti", "atoms_like_it_with_itself": 1, "bond_lengths_ang": {"Ti": [1.94, 1.97, 2.06]}, "hydrogen_bonds": ["accepted from F, 1.81 Å from the H"], "height_over_the_clean_face's_outermost_heavy_atom_ang": -0.1, "binding_energy_eV": {"r²SCAN": 530.2, "RPBE": 530.07, "PBEsol": 530.27}, "in_r²SCAN": {"bader_charge_without_and_with_the_hole_e": [-1.22, -0.8], "correction_for_the_hole's_images_already_included_eV": 0.0}}], "agreement_of_the_functionals": {"shifts_whose_sign_they_agree_on": 5, "shifts_whose_sign_they_disagree_on": 0, "their_mean_span": "0.18 eV, or 3% of the shifts' mean size"}, "clean_face's_top_atoms'_binding_energies_in_r²SCAN_eV": ["O bonded to H and 3 Ti, 0.0 Å deep: 532.67", "Ti bonded to 3 O and 3 N, 1.1 Å deep: 455.04", "O bonded to 3 Ti, 0.1 Å deep: 530.14", "Ti bonded to 6 N, 3.6 Å deep: 454.60"], "structure": {"about": "In Å, with z along the outward normal. The atoms with lines are numbered, and the rest of the species and the slab's nearest atoms follow.", "cell_ang": [[10.347, 0.0, 0.0], [-5.174, 8.961, 0.0], [0.0, 0.0, 22.0]], "atoms": ["Cl1 0.00 0.00 0.00", "F2 -0.11 -2.91 -0.45", "F3 -2.56 -1.64 -0.46", "F4 -0.80 3.64 -0.17", "Ti5 -0.97 -1.58 -1.26", "O6 -1.54 2.90 -2.65", "H -1.15 3.18 -0.91", "H -3.98 -1.61 -1.57", "Ti -0.68 4.41 -3.50", "Ti -3.30 2.90 -3.54", "O -1.55 -0.14 -2.59", "Ti -0.69 1.27 -3.58", "O -1.57 -3.02 -2.60", "O 1.11 -1.57 -2.42", "H 1.61 -1.57 -1.59", "O -4.15 -1.58 -2.53", "N -2.40 1.41 -4.81", "N 0.17 2.92 -4.82", "N -2.41 4.40 -4.82", "O 1.04 1.42 -2.66", "O -4.14 4.40 -2.65", "O 1.03 4.42 -2.67", "O -4.14 1.40 -2.66", "O -1.55 5.89 -2.66", "Ti -1.53 2.90 -6.03", "Ti 1.82 2.91 -3.63", "Ti -0.66 -4.37 -3.61", "Ti -3.18 -0.09 -3.65", "Ti -3.19 -3.06 -3.68"]}, "run_times": ["the ground state of a slab in VASP, in PBEsol and then RPBE and then r²SCAN (116 atoms): 2,940 s on 16 vCPUs (AMD EPYC).", "a core hole of a slab in VASP, in PBEsol and then RPBE and then r²SCAN, 6 runs (116 atoms): 2,278 to 4,727 s each on 16 vCPUs (AMD EPYC, Intel Xeon)."]}